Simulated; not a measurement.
{"formula": "Cs12O3Cl5", "space_group": "P-62m", "property": "Bader charges", "method": {"name": "r²SCAN+rVV10, with Bader's analysis of the density", "program": "our DFT code", "known_error": "In our tests on over 100 crystals, our DFT code's and VASP's mean charges of an element differed by 0.01 e in the median, and by about 0.3 e at most, in perchlorates, where our DFT code's match a calculation with all the electrons."}, "notes": ["Sites are numbered by element in the order of the structure's list, and are given only where an element's atoms differ by 0.05 e or more.", "A Bader charge is not an oxidation state: in a salt it's usually smaller, and in an alloy it also counts how the atoms share the space.", "Our own script averages the atoms' charges, and gives any maximum of the density on a bond between two like atoms of a non-metal or metalloid to those atoms.", "Electrons between the atoms, as in an electride, count as an atom's unless the density has a maximum there.", "The remaining notes are on the crystal's structure and ground state.", "Without a U, r²SCAN+rVV10 can turn an insulating oxide or halide with moments into a metal.", "r²SCAN+rVV10 can give a metal moments that are too large, or that the real one lacks, and can choose the wrong order."], "caution": "The crystal's structure or ground state is in some doubt; see the notes after the results.", "structure": {"cell": {"a": 13.809, "c": 4.575}, "sites": [["Cs", "3f", 0.1851, 0, 0], ["Cs", "3f", 0.4635, 0, 0], ["Cs", "6k", 0.2104, 0.7716, 0.5], ["O", "3g", 0.3401, 0, 0.5], ["Cl", "2c", "1/3", "2/3", 0], ["Cl", "3f", 0.711, 0, 0]], "relaxed_in": "r²SCAN+rVV10", "starting_structure": "a calculated one from the Alexandria database"}, "values": {"mean_charges_e": {"Cs": 0.75, "O": -1.46, "Cl": -0.87}, "charges_of_unlike_sites_e": {"Cs1": 0.68, "Cs2": 0.76, "Cs3": 0.79}, "mean_basin_volumes_Å3": {"Cs": 40.7, "O": 20.4, "Cl": 37.7}, "electrons_outside_the_atoms_per_formula_unit": 0.33}, "ground_state": {"method": "r²SCAN+rVV10", "program": "our DFT code", "energy_above_hull_meV_per_atom": 32, "magnetic_order": "ferromagnetic", "kind_of_order_is_decided_in_this_method": false}, "notes_on_the_results": {"notes": ["The density has maxima away from the nuclei, whose 0.33 electrons per formula unit belong to no atom.", "The basins leave out 2% of the cell, where the density is under 0.001 electrons per bohr³ or belongs to no atom.", "The remaining notes are on the crystal's structure and ground state.", "The magnetic order is undecided, since no order with opposed spins was tried."]}, "run_times": {"this_property": ["Our DFT code, r²SCAN+rVV10 single point with Bader charges (20 atoms, 176 k-points, spin-polarised): 2.3 min on 16 vCPUs (Intel Xeon)."]}}